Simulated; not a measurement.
{"material": "amorphous Sc₀.₇Si₀.₃O₁.₆₅ on InGaAs₂", "family": "amorphous insulators on silicon, germanium and other cubic channels", "design": {"channel": "InGaAs2", "host": "Sc", "guest": "Si", "share": 0.3, "nitrogen": 0}, "what": "one periodic stack of amorphous Sc₀.₇Si₀.₃O₁.₆₅ and InGaAs₂(001), with two interfaces", "formula": "Ga24In24Sc40As40O106Si17", "method": "A stack is periodic, with two abrupt interfaces on InGaAs₂(001), and has no native oxide, interlayer, hydrogen or fixed charge. Both of the channel's faces end in Ga and In. The insulator has just enough extra anions to take the electrons of the faces' cut bonds. The channel is an unstrained, ordered cell of eight atoms, and not a random alloy. The insulator was melted and quenched between the faces by the learned potential PET-MAD, with every mass set to 25 u, under restraints that keep the channel whole, its back bonds free of anions, the anions apart and the film unpolarised. Then r²SCAN relaxed it for up to about eight steps at one k-point, with the channel's inner planes held, and lined up the two sides by the potentials at their atoms. The insulator's edges are medians over 6 cells of the glass alone, which PET-MAD quenched and r²SCAN relaxed. They are from PBE0 with 1/ε∞ of exact exchange, in one snapshot of PET-MAD's zero-point and 300 K vibrations. The channel's edges are HSE06's at r²SCAN's lattice, with the valence edge raised as spin–orbit coupling raises r²SCAN's. The code is our DFT code, but for the channel's lattice and spin–orbit shift and the glass's ε∞, which are VASP's.", "check_against_measurements": {"summary": "This method failed its check, against internal photoemission from one group on 12 channels and photoemission from seven groups on silicon. Between channels, a change in the insulator's conduction edge over the channel's valence edge was 0.68 eV off (root mean square), where 0.5 was allowed and predicting no change gives 0.70. A change of insulator was 0.69 eV off for electrons, against 0.64, and 0.87 for holes, against 0.92. Without silica, both were about twice as far off as predicting no change. Against internal photoemission, the conduction edges of insulators other than silica lay 0.5 eV too low on silicon, on average, and 0.5 eV too high on germanium. Barriers for holes were 0.7 eV too high on average, and Al₂O₃'s and HfO₂'s on silicon 0.9 to 2.3 eV too high. Nine of the alloy channels weren't compared, SiGe among them. The channel's gap, which the barrier for electrons subtracts, is unchecked, as are the density, the permittivity and the bonds.", "properties": {}}, "caveats": ["The potential feels no long-range field, and it sets where the ions near the interface end up, and so the interface's dipole. Melting eight pairs again in r²SCAN moved their mean barriers by up to 0.7 eV, and the standard errors leave that out.", "A stack has a gap if r²SCAN gives it over 0.3 eV at its one k-point. The others are averaged in, and the mean is unsound if they are the majority.", "By our own rule, a cell is partly crystallised if its cations' strongest Bragg peak is over half a perfect crystal's. Glassy ones have 0.15 to 0.4 of it, and some lie between.", "The hybrid's gaps of these glasses can miss those of real films by about 2 eV either way. Silica's is 9.9 eV against a measured 8.9 (Afanas'ev and Stesmans, 2000)."], "this_stack": {"electron_barrier_ev": 3.622, "hole_barrier_ev": 2.697, "r2scan_gap_at_one_k_point_ev": 1.258}, "mean_of_all_stacks": {"electron_barrier_ev": 3.432, "hole_barrier_ev": 2.887, "percent_with_a_gap": 100.0}, "partly_crystallised": false, "strongest_bragg_peak_of_the_cations": 0.182, "mean_atom_of_the_channel_faces": {"bonds_to_insulator_anions": 2.0, "bonds_to_insulator_cations": 0.062, "bonds_along_the_face": 0.0, "share_with_under_four_bonds": 0.062}, "largest_force_left_ev_angstrom": 0.112, "quench_ps": 13.8, "structure_from_learned_potential": {"lattice_angstrom": [[11.782, 0.0, 0.0], [0.0, 11.782, 0.0], [0.0, 0.0, 33.104]], "sites_fractional": [["Ga", 0.0071, 0.0294, 0.4499], ["In", 0.2843, 0.2893, 0.4438], ["Ga", 0.9917, 0.5183, 0.4425], ["In", 0.2742, 0.7752, 0.4363], ["Ga", 0.4765, 0.9892, 0.4409], ["In", 0.8145, 0.2881, 0.4563], ["Ga", 0.4954, 0.4968, 0.4421], ["In", 0.7062, 0.7183, 0.4484], ["As", 0.1162, 0.3841, 0.4025], ["As", 0.3819, 0.1341, 0.3999], ["As", 0.1118, 0.8878, 0.4032], ["As", 0.3907, 0.6272, 0.3965], ["As", 0.6277, 0.3658, 0.4076], ["As", 0.8907, 0.1399, 0.4017], ["As", 0.6088, 0.8697, 0.3997], ["As", 0.8692, 0.6347, 0.4008], ["Ga", 0.0061, 0.2562, 0.3558], ["In", 0.2482, 0.0028, 0.3562], ["Ga", 0.9984, 0.7562, 0.358], ["In", 0.2493, 0.5018, 0.3553], ["Ga", 0.508, 0.2516, 0.3575], ["In", 0.7516, 0.0021, 0.3577], ["Ga", 0.503, 0.7507, 0.353], ["In", 0.7455, 0.4959, 0.3572], ["As", 0.1151, 0.125, 0.3114], ["As", 0.385, 0.375, 0.3114], ["As", 0.1151, 0.625, 0.3114], ["As", 0.385, 0.875, 0.3114], ["As", 0.6151, 0.125, 0.3114], ["As", 0.885, 0.375, 0.3114], ["As", 0.6151, 0.625, 0.3114], ["As", 0.885, 0.875, 0.3114], ["Ga", 0.0, 0.0, 0.2669], ["In", 0.25, 0.25, 0.2669], ["Ga", 0.0, 0.5, 0.2669], ["In", 0.25, 0.75, 0.2669], ["Ga", 0.5, 0.0, 0.2669], ["In", 0.75, 0.25, 0.2669], ["Ga", 0.5, 0.5, 0.2669], ["In", 0.75, 0.75, 0.2669], ["As", 0.1151, 0.375, 0.2224], ["As", 0.385, 0.125, 0.2224], ["As", 0.1151, 0.875, 0.2224], ["As", 0.385, 0.625, 0.2224], ["As", 0.6151, 0.375, 0.2224], ["As", 0.885, 0.125, 0.2224], ["As", 0.6151, 0.875, 0.2224], ["As", 0.885, 0.625, 0.2224], ["Ga", 0.0, 0.25, 0.178], ["In", 0.25, 0.0, 0.178], ["Ga", 0.0, 0.75, 0.178], ["In", 0.25, 0.5, 0.178], ["Ga", 0.5, 0.25, 0.178], ["In", 0.75, 0.0, 0.178], ["Ga", 0.5, 0.75, 0.178], ["In", 0.75, 0.5, 0.178], ["As", 0.1151, 0.125, 0.1335], ["As", 0.385, 0.375, 0.1335], ["As", 0.1151, 0.625, 0.1335], ["As", 0.385, 0.875, 0.1335], ["As", 0.6151, 0.125, 0.1335], ["As", 0.885, 0.375, 0.1335], ["As", 0.6151, 0.625, 0.1335], ["As", 0.885, 0.875, 0.1335], ["Ga", 0.9998, 0.9985, 0.0863], ["In", 0.2429, 0.2524, 0.0888], ["Ga", 0.9986, 0.5011, 0.0869], ["In", 0.2532, 0.7437, 0.091], ["Ga", 0.497, 0.0005, 0.0905], ["In", 0.7661, 0.2397, 0.0885], ["Ga", 0.5076, 0.4912, 0.0915], ["In", 0.7526, 0.7493, 0.0876], ["As", 0.1223, 0.3801, 0.0381], ["As", 0.368, 0.1114, 0.048], ["As", 0.1186, 0.8631, 0.0474], ["As", 0.3766, 0.5991, 0.0503], ["As", 0.6313, 0.3735, 0.0488], ["As", 0.8946, 0.1304, 0.0336], ["As", 0.6045, 0.8714, 0.0436], ["As", 0.8771, 0.6161, 0.0416], ["Ga", 0.0171, 0.2871, 0.9837], ["In", 0.2736, 0.9468, 0.0002], ["Ga", 0.0099, 0.7299, 0.002], ["In", 0.2968, 0.4595, 0.994], ["Ga", 0.497, 0.2438, 0.0168], ["In", 0.7085, 0.0344, 0.0043], ["Ga", 0.4801, 0.727, 0.0084], ["In", 0.7187, 0.5166, 0.9942], ["O", 0.08, 0.724, 0.6231], ["Si", 0.1236, 0.2078, 0.5205], ["Si", 0.3024, 0.0597, 0.845], ["Sc", 0.5866, 0.6365, 0.9198], ["Sc", 0.3545, 0.8349, 0.5264], ["O", 0.2483, 0.6588, 0.9101], ["O", 0.2259, 0.5208, 0.6368], ["O", 0.6746, 0.9647, 0.7263], ["O", 0.5126, 0.7792, 0.5325], ["Sc", 0.5712, 0.0998, 0.6109], ["O", 0.2345, 0.2649, 0.7868], ["O", 0.3594, 0.9562, 0.8708], ["Si", 0.1378, 0.6615, 0.5104], ["Sc", 0.9222, 0.8346, 0.5248], ["O", 0.8068, 0.4045, 0.5607], ["O", 0.1923, 0.1173, 0.8687], ["Si", 0.2367, 0.7162, 0.7165], ["O", 0.4231, 0.1631, 0.601], ["O", 0.9083, 0.9297, 0.4734], ["Sc", 0.5276, 0.336, 0.9275], ["O", 0.3147, 0.7449, 0.5867], ["O", 0.3078, 0.0178, 0.7975], ["Sc", 0.5325, 0.9179, 0.8669], ["O", 0.3947, 0.9867, 0.9545], ["Sc", 0.9651, 0.0643, 0.6137], ["Sc", 0.2572, 0.2591, 0.9112], ["O", 0.069, 0.1246, 0.7039], ["Sc", 0.7134, 0.6756, 0.8237], ["Si", 0.8139, 0.6746, 0.5766], ["O", 0.852, 0.2091, 0.7078], ["Si", 0.4861, 0.0802, 0.9409], ["Si", 0.8191, 0.3223, 0.9248], ["O", 0.6316, 0.5221, 0.7944], ["O", 0.5762, 0.0279, 0.9099], ["O", 0.0494, 0.3163, 0.5364], ["O", 0.5327, 0.8401, 0.6773], ["Sc", 0.6555, 0.8512, 0.5578], ["O", 0.761, 0.6077, 0.943], ["Sc", 0.5277, 0.6732, 0.6894], ["Si", 0.9796, 0.2276, 0.6923], ["O", 0.7102, 0.6303, 0.6885], ["Sc", 0.3622, 0.2929, 0.636], ["O", 0.8981, 0.6343, 0.5409], ["O", 0.9397, 0.997, 0.552], ["Sc", 0.5583, 0.1863, 0.8182], ["Sc", 0.5535, 0.6181, 0.5315], ["O", 0.1809, 0.8377, 0.7118], ["O", 0.7541, 0.7645, 0.7735], ["O", 0.5859, 0.0495, 0.4716], ["O", 0.8231, 0.8134, 0.5762], ["Si", 0.1095, 0.6525, 0.918], ["Sc", 0.8543, 0.5699, 0.8968], ["Sc", 0.0194, 0.647, 0.827], ["O", 0.9793, 0.236, 0.6421], ["O", 0.2777, 0.3628, 0.5832], ["O", 0.3842, 0.177, 0.8408], ["Sc", 0.432, 0.8359, 0.624], ["O", 0.6277, 0.3768, 0.7266], ["Si", 0.5556, 0.9558, 0.7011], ["O", 0.4141, 0.1937, 0.9258], ["O", 0.4914, 0.7752, 0.9066], ["O", 0.8247, 0.146, 0.4978], ["O", 0.4404, 0.36, 0.8002], ["Sc", 0.3697, 0.5804, 0.6055], ["O", 0.8185, 0.4037, 0.8838], ["Si", 0.806, 0.564, 0.6615], ["O", 0.3469, 0.5847, 0.8269], ["O", 0.0865, 0.6345, 0.9661], ["O", 0.6777, 0.5754, 0.8718], ["Sc", 0.7473, 0.0965, 0.6842], ["O", 0.7345, 0.8227, 0.4994], ["Si", 0.3298, 0.2982, 0.8193], ["Sc", 0.8229, 0.651, 0.7388], ["Sc", 0.3118, 0.5077, 0.6879], ["O", 0.2426, 0.2675, 0.5043], ["O", 0.5692, 0.6263, 0.9803], ["O", 0.0424, 0.3387, 0.7154], ["O", 0.0857, 0.773, 0.535], ["O", 0.2629, 0.7098, 0.4958], ["O", 0.5789, 0.0184, 0.8185], ["O", 0.6922, 0.3431, 0.9448], ["O", 0.3175, 0.9523, 0.6445], ["O", 0.156, 0.5425, 0.5341], ["O", 0.4839, 0.2616, 0.6806], ["Sc", 0.2685, 0.0723, 0.5997], ["O", 0.8689, 0.2014, 0.9108], ["Sc", 0.0204, 0.1366, 0.8973], ["O", 0.3564, 0.7876, 0.9822], ["O", 0.1399, 0.5321, 0.7933], ["O", 0.6824, 0.2314, 0.6333], ["O", 0.2819, 0.3603, 0.8602], ["O", 0.2912, 0.6853, 0.7622], ["O", 0.6012, 0.7944, 0.8324], ["Sc", 0.6151, 0.8689, 0.7766], ["O", 0.04, 0.5648, 0.8884], ["O", 0.1791, 0.9072, 0.9452], ["O", 0.4218, 0.5303, 0.5502], ["Sc", 0.1626, 0.8314, 0.5918], ["O", 0.8653, 0.674, 0.8494], ["O", 0.1094, 0.9786, 0.6251], ["O", 0.381, 0.4238, 0.4706], ["O", 0.6922, 0.3151, 0.7993], ["O", 0.3436, 0.6885, 0.6869], ["O", 0.0812, 0.1269, 0.4841], ["O", 0.5921, 0.5927, 0.4726], ["O", 0.4607, 0.9564, 0.7389], ["O", 0.4421, 0.3545, 0.983], ["O", 0.2184, 0.2074, 0.6398], ["Si", 0.8382, 0.0899, 0.5431], ["O", 0.2649, 0.4174, 0.934], ["Sc", 0.4696, 0.5945, 0.7782], ["O", 0.463, 0.1653, 0.7638], ["O", 0.4503, 0.5155, 0.7276], ["Si", 0.3779, 0.0575, 0.7567], ["Sc", 0.6658, 0.4132, 0.8504], ["Sc", 0.7336, 0.9919, 0.4798], ["Sc", 0.1863, 0.9853, 0.6823], ["Sc", 0.6039, 0.364, 0.6634], ["O", 0.4858, 0.4944, 0.9066], ["O", 0.164, 0.7261, 0.8278], ["Sc", 0.3354, 0.827, 0.923], ["O", 0.8429, 0.0192, 0.6483], ["O", 0.6796, 0.6595, 0.5675], ["O", 0.9634, 0.8505, 0.971], ["O", 0.8585, 0.1761, 0.5791], ["O", 0.0531, 0.773, 0.9033], ["Si", 0.698, 0.4189, 0.7658], ["O", 0.3736, 0.8981, 0.4673], ["O", 0.7185, 0.017, 0.5439], ["O", 0.5803, 0.2853, 0.8707], ["O", 0.4962, 0.6746, 0.6287], ["O", 0.0032, 0.4406, 0.6043], ["Sc", 0.0635, 0.5754, 0.6407], ["O", 0.9897, 0.9862, 0.9092], ["O", 0.1548, 0.6001, 0.7088], ["O", 0.5491, 0.9339, 0.5955], ["O", 0.536, 0.7257, 0.7516], ["O", 0.5682, 0.1343, 0.9788], ["Sc", 0.0352, 0.5107, 0.7412], ["O", 0.968, 0.6452, 0.7682], ["O", 0.7615, 0.4391, 0.6511], ["Sc", 0.3274, 0.516, 0.8866], ["O", 0.1048, 0.2218, 0.9415], ["Sc", 0.2911, 0.4307, 0.5295], ["O", 0.9241, 0.5691, 0.6889], ["Sc", 0.1884, 0.2358, 0.7297], ["Sc", 0.9484, 0.4604, 0.5412], ["Si", 0.2342, 0.6322, 0.8034], ["O", 0.276, 0.9486, 0.5582], ["Sc", 0.1203, 0.3076, 0.6], ["O", 0.5711, 0.0575, 0.6695], ["Sc", 0.4533, 0.3264, 0.7351], ["O", 0.141, 0.1514, 0.5654], ["O", 0.2838, 0.0876, 0.7229], ["Si", 0.0455, 0.8828, 0.9333], ["O", 0.4477, 0.4544, 0.6449], ["O", 0.9048, 0.3736, 0.96], ["Sc", 0.8346, 0.3253, 0.6098], ["O", 0.2949, 0.3501, 0.7079], ["O", 0.9068, 0.427, 0.477], ["O", 0.8176, 0.4813, 0.7575], ["O", 0.8476, 0.6271, 0.6209], ["O", 0.0635, 0.6351, 0.47]]}, "structure_after_r2scan": {"lattice_angstrom": [[11.782, 0.0, 0.0], [0.0, 11.782, 0.0], [0.0, 0.0, 33.104]], "sites_fractional": [["Ga", 0.0077, 0.0268, 0.4497], ["In", 0.2852, 0.2873, 0.4433], ["Ga", 0.9915, 0.5183, 0.4423], ["In", 0.2756, 0.7756, 0.4368], ["Ga", 0.4784, 0.9874, 0.4405], ["In", 0.8159, 0.2854, 0.4572], ["Ga", 0.4967, 0.4946, 0.4406], ["In", 0.7058, 0.7178, 0.4482], ["As", 0.1156, 0.382, 0.403], ["As", 0.3827, 0.1327, 0.3995], ["As", 0.1116, 0.8851, 0.4032], ["As", 0.3897, 0.627, 0.3965], ["As", 0.6286, 0.3609, 0.4076], ["As", 0.8912, 0.1399, 0.4017], ["As", 0.6081, 0.8667, 0.3988], ["As", 0.8693, 0.6352, 0.4006], ["Ga", 0.0064, 0.2561, 0.3558], ["In", 0.2476, 0.002, 0.3565], ["Ga", 0.9988, 0.7551, 0.3578], ["In", 0.2481, 0.5005, 0.3557], ["Ga", 0.5075, 0.2513, 0.3573], ["In", 0.7514, 0.0022, 0.3584], ["Ga", 0.5009, 0.7485, 0.3526], ["In", 0.7447, 0.4945, 0.3578], ["As", 0.1151, 0.125, 0.3114], ["As", 0.385, 0.375, 0.3114], ["As", 0.1151, 0.625, 0.3114], ["As", 0.385, 0.875, 0.3114], ["As", 0.6151, 0.125, 0.3114], ["As", 0.885, 0.375, 0.3114], ["As", 0.6151, 0.625, 0.3114], ["As", 0.885, 0.875, 0.3114], ["Ga", 0.0, 0.0, 0.2669], ["In", 0.25, 0.25, 0.2669], ["Ga", 0.0, 0.5, 0.2669], ["In", 0.25, 0.75, 0.2669], ["Ga", 0.5, 0.0, 0.2669], ["In", 0.75, 0.25, 0.2669], ["Ga", 0.5, 0.5, 0.2669], ["In", 0.75, 0.75, 0.2669], ["As", 0.1151, 0.375, 0.2224], ["As", 0.385, 0.125, 0.2224], ["As", 0.1151, 0.875, 0.2224], ["As", 0.385, 0.625, 0.2224], ["As", 0.6151, 0.375, 0.2224], ["As", 0.885, 0.125, 0.2224], ["As", 0.6151, 0.875, 0.2224], ["As", 0.885, 0.625, 0.2224], ["Ga", 0.0, 0.25, 0.178], ["In", 0.25, 0.0, 0.178], ["Ga", 0.0, 0.75, 0.178], ["In", 0.25, 0.5, 0.178], ["Ga", 0.5, 0.25, 0.178], ["In", 0.75, 0.0, 0.178], ["Ga", 0.5, 0.75, 0.178], ["In", 0.75, 0.5, 0.178], ["As", 0.1151, 0.125, 0.1335], ["As", 0.385, 0.375, 0.1335], ["As", 0.1151, 0.625, 0.1335], ["As", 0.385, 0.875, 0.1335], ["As", 0.6151, 0.125, 0.1335], ["As", 0.885, 0.375, 0.1335], ["As", 0.6151, 0.625, 0.1335], ["As", 0.885, 0.875, 0.1335], ["Ga", 0.0002, 0.9988, 0.0863], ["In", 0.2429, 0.2527, 0.0887], ["Ga", 0.9987, 0.5011, 0.0868], ["In", 0.2517, 0.7452, 0.0909], ["Ga", 0.4977, 0.0006, 0.0901], ["In", 0.7651, 0.2415, 0.0877], ["Ga", 0.507, 0.4921, 0.0912], ["In", 0.7515, 0.751, 0.0873], ["As", 0.1225, 0.3815, 0.0382], ["As", 0.3692, 0.1126, 0.0476], ["As", 0.118, 0.8654, 0.0468], ["As", 0.3763, 0.6016, 0.05], ["As", 0.6318, 0.3775, 0.0479], ["As", 0.8972, 0.1321, 0.033], ["As", 0.606, 0.8743, 0.0424], ["As", 0.8776, 0.6177, 0.0416], ["Ga", 0.0148, 0.2864, 0.9843], ["In", 0.274, 0.9496, 0.9996], ["Ga", 0.0092, 0.7335, 0.0016], ["In", 0.2969, 0.462, 0.9941], ["Ga", 0.4975, 0.2475, 0.0166], ["In", 0.7111, 0.038, 0.0025], ["Ga", 0.4801, 0.7303, 0.008], ["In", 0.7189, 0.5223, 0.9937], ["O", 0.0811, 0.7188, 0.6228], ["Si", 0.1259, 0.2045, 0.52], ["Si", 0.3032, 0.0651, 0.8452], ["Sc", 0.5866, 0.6401, 0.919], ["Sc", 0.3568, 0.8314, 0.5271], ["O", 0.2467, 0.6644, 0.9099], ["O", 0.2269, 0.5163, 0.6357], ["O", 0.6736, 0.9655, 0.7267], ["O", 0.5152, 0.7742, 0.5311], ["Sc", 0.5749, 0.0923, 0.6093], ["O", 0.2286, 0.2649, 0.7878], ["O", 0.3614, 0.9622, 0.8709], ["Si", 0.139, 0.6593, 0.51], ["Sc", 0.9229, 0.8307, 0.5243], ["O", 0.8099, 0.3984, 0.5598], ["O", 0.1931, 0.122, 0.869], ["Si", 0.2354, 0.7122, 0.7156], ["O", 0.4266, 0.1563, 0.6001], ["O", 0.909, 0.9265, 0.4726], ["Sc", 0.526, 0.3424, 0.9273], ["O", 0.3175, 0.7424, 0.5867], ["O", 0.3075, 0.0214, 0.7979], ["Sc", 0.5352, 0.922, 0.8675], ["O", 0.3947, 0.9916, 0.9539], ["Sc", 0.9651, 0.0599, 0.6139], ["Sc", 0.2555, 0.2624, 0.9116], ["O", 0.0696, 0.1226, 0.7038], ["Sc", 0.7121, 0.6741, 0.8229], ["Si", 0.8145, 0.6698, 0.5758], ["O", 0.8526, 0.2081, 0.7072], ["Si", 0.486, 0.0855, 0.9406], ["Si", 0.8201, 0.3254, 0.9255], ["O", 0.6334, 0.5179, 0.7935], ["O", 0.5773, 0.0341, 0.9098], ["O", 0.0519, 0.3131, 0.5356], ["O", 0.5331, 0.8369, 0.6793], ["Sc", 0.6558, 0.8452, 0.5578], ["O", 0.7618, 0.6117, 0.9421], ["Sc", 0.5285, 0.6689, 0.6911], ["Si", 0.9805, 0.2249, 0.6919], ["O", 0.7116, 0.6267, 0.6883], ["Sc", 0.3658, 0.2878, 0.6336], ["O", 0.8992, 0.6303, 0.5403], ["O", 0.9383, 0.9919, 0.5519], ["Sc", 0.5582, 0.1869, 0.8184], ["Sc", 0.5548, 0.613, 0.53], ["O", 0.1794, 0.834, 0.7116], ["O", 0.7527, 0.7615, 0.7722], ["O", 0.5904, 0.0507, 0.4691], ["O", 0.8235, 0.8084, 0.5757], ["Si", 0.1084, 0.6566, 0.9176], ["Sc", 0.8571, 0.5722, 0.8966], ["Sc", 0.0197, 0.6486, 0.8254], ["O", 0.9816, 0.2317, 0.6417], ["O", 0.2798, 0.359, 0.5819], ["O", 0.384, 0.1831, 0.84], ["Sc", 0.4323, 0.8305, 0.6261], ["O", 0.6302, 0.3737, 0.726], ["Si", 0.5551, 0.9555, 0.7015], ["O", 0.4141, 0.1987, 0.9253], ["O", 0.4907, 0.7793, 0.9061], ["O", 0.8251, 0.142, 0.4981], ["O", 0.431, 0.3702, 0.7978], ["Sc", 0.3712, 0.5769, 0.6047], ["O", 0.8245, 0.4049, 0.884], ["Si", 0.8065, 0.5601, 0.661], ["O", 0.3456, 0.5873, 0.8273], ["O", 0.0836, 0.6372, 0.9655], ["O", 0.6764, 0.5739, 0.8712], ["Sc", 0.7457, 0.0977, 0.6833], ["O", 0.7357, 0.8202, 0.4992], ["Si", 0.3256, 0.3033, 0.8189], ["Sc", 0.8241, 0.6499, 0.7379], ["Sc", 0.3135, 0.504, 0.6866], ["O", 0.245, 0.2637, 0.5035], ["O", 0.5705, 0.6313, 0.9797], ["O", 0.0434, 0.3366, 0.7145], ["O", 0.087, 0.7697, 0.5351], ["O", 0.2644, 0.7078, 0.4958], ["O", 0.576, 0.0211, 0.8184], ["O", 0.6918, 0.3493, 0.9437], ["O", 0.3176, 0.9491, 0.645], ["O", 0.1566, 0.5394, 0.5332], ["O", 0.4842, 0.2594, 0.6803], ["Sc", 0.2701, 0.0676, 0.5993], ["O", 0.8677, 0.2029, 0.9122], ["Sc", 0.0192, 0.1395, 0.8973], ["O", 0.3572, 0.7922, 0.9819], ["O", 0.1387, 0.5324, 0.7938], ["O", 0.6837, 0.2255, 0.6336], ["O", 0.2805, 0.364, 0.8604], ["O", 0.2898, 0.6784, 0.7609], ["O", 0.6123, 0.8011, 0.8339], ["Sc", 0.6147, 0.8668, 0.7767], ["O", 0.0415, 0.5682, 0.8875], ["O", 0.178, 0.9098, 0.9449], ["O", 0.4223, 0.5281, 0.5491], ["Sc", 0.1633, 0.8276, 0.5922], ["O", 0.8647, 0.6701, 0.8476], ["O", 0.1107, 0.9754, 0.6252], ["O", 0.382, 0.4219, 0.4692], ["O", 0.6934, 0.3117, 0.7988], ["O", 0.3425, 0.6865, 0.686], ["O", 0.0825, 0.1243, 0.4836], ["O", 0.5939, 0.5897, 0.4712], ["O", 0.4601, 0.9576, 0.7392], ["O", 0.4407, 0.3575, 0.983], ["O", 0.2215, 0.2055, 0.6392], ["Si", 0.8378, 0.086, 0.5435], ["O", 0.2629, 0.4207, 0.9342], ["Sc", 0.4672, 0.5837, 0.7785], ["O", 0.4629, 0.1675, 0.7642], ["O", 0.456, 0.5161, 0.7248], ["Si", 0.3781, 0.0591, 0.7572], ["Sc", 0.6737, 0.4122, 0.85], ["Sc", 0.7349, 0.9893, 0.4801], ["Sc", 0.1872, 0.9831, 0.6827], ["Sc", 0.6045, 0.3599, 0.6625], ["O", 0.4813, 0.5013, 0.9082], ["O", 0.1636, 0.7291, 0.8264], ["Sc", 0.3358, 0.8321, 0.9225], ["O", 0.8411, 0.0175, 0.6481], ["O", 0.6807, 0.654, 0.5664], ["O", 0.9624, 0.8545, 0.9708], ["O", 0.8603, 0.1718, 0.5794], ["O", 0.05, 0.7761, 0.903], ["Si", 0.7007, 0.4155, 0.7652], ["O", 0.3762, 0.8968, 0.4675], ["O", 0.717, 0.0142, 0.5447], ["O", 0.5772, 0.2929, 0.8698], ["O", 0.4969, 0.6696, 0.6303], ["O", 0.0042, 0.4355, 0.6037], ["Sc", 0.0649, 0.5698, 0.6404], ["O", 0.9893, 0.9887, 0.9083], ["O", 0.1538, 0.5961, 0.7073], ["O", 0.5481, 0.9261, 0.5956], ["O", 0.5337, 0.7207, 0.755], ["O", 0.5672, 0.1386, 0.9786], ["Sc", 0.0352, 0.5077, 0.7407], ["O", 0.9697, 0.6449, 0.7665], ["O", 0.7618, 0.4353, 0.6504], ["Sc", 0.3244, 0.5201, 0.8873], ["O", 0.1033, 0.2241, 0.9415], ["Sc", 0.293, 0.4275, 0.5283], ["O", 0.9247, 0.5643, 0.6881], ["Sc", 0.1884, 0.2349, 0.73], ["Sc", 0.9515, 0.4569, 0.5408], ["Si", 0.2336, 0.6329, 0.8031], ["O", 0.2755, 0.9445, 0.5583], ["Sc", 0.1227, 0.3038, 0.5993], ["O", 0.5705, 0.0532, 0.6684], ["Sc", 0.455, 0.3256, 0.7343], ["O", 0.1433, 0.1481, 0.565], ["O", 0.2844, 0.0878, 0.7231], ["Si", 0.0446, 0.8861, 0.9331], ["O", 0.4468, 0.4485, 0.6432], ["O", 0.9046, 0.3764, 0.9608], ["Sc", 0.8373, 0.3217, 0.6095], ["O", 0.2958, 0.3505, 0.7098], ["O", 0.908, 0.4254, 0.4765], ["O", 0.8205, 0.4784, 0.7573], ["O", 0.8477, 0.6222, 0.6201], ["O", 0.0642, 0.6351, 0.4696]]}, "definitions": "The barrier for holes is the channel's valence edge less the insulator's, and that for electrons is the insulator's conduction edge less the channel's. By our own rule, the glass's valence edge passes over one filled level for every 20 anions, which in oxides usually puts it 0.2 to 0.7 eV under the highest, and with nitrogen can put it further. Its conduction edge passes over up to as many empty levels that are spread over fewer than ten atoms.", "run_times": ["r²SCAN and HSE06 on the channel's crystal in our DFT code (8 atoms): 279 s on 16 vCPUs (AMD EPYC).", "melt, quench and vibrations of the glass with PET-MAD, 6 runs (106 atoms): 912 to 1,011 s each on 4 vCPUs (Intel Xeon).", "r²SCAN relaxation of the glass in our DFT code, 6 runs (106 atoms): 208 to 504 s each on 16 vCPUs (AMD EPYC, Intel Xeon).", "levels of the glass in our DFT code, once with HSE06 and twice with dielectric-dependent PBE0, 6 runs (106 atoms): 251 to 939 s each on 16 vCPUs (AMD EPYC, Intel Xeon).", "melt and quench of the insulator on the channel with PET-MAD, 10 runs (251 atoms): 614 to 1,369 s each on 16 vCPUs (AMD EPYC, Intel Xeon).", "r²SCAN relaxation of the stack in our DFT code, 10 runs (251 atoms): 253 to 1,105 s each on 16 vCPUs (AMD EPYC, Intel Xeon)."]}